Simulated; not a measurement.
{"formula": "CrRh3Pt2", "space_group": "Cmmm", "property": "relaxed structure and formation energy", "method": {"name": "r²SCAN", "program": "dft", "known_error": "On magnetic metals in our tests, it missed measured formation enthalpies by 0.08 eV per atom and volumes by 2% on average. Its competing phases and elements may have used any of our builds. Put on one zero, their energies agreed within 0.13 meV per atom in nine of ten, but about one magnetic run in fifty ended in another state."}, "notes": ["A learned potential took the relaxation's first steps, and DFT finished it. No distortion of lower symmetry was looked for, except any that an order of spins or orbitals brings, so the crystal may be unstable against one.", "The values with spin–orbit coupling rest on a further run, with no atom moved and the spins started along c. All the others leave it out.", "The hull is built from a list of measured and predicted phases of these elements, in the same method. Most of those were relaxed by a learned potential and then loosely by DFT, which in a few left the potential's cell as it was.", "In our tests the cohesive energies of 22 transition metals missed by 0.4 eV per atom on average, and a compound carries its elements' errors in proportion.", "The states at the Fermi level are averaged over about 0.1 eV.", "A label such as Rh1 counts that element's sites, in the structure's order.", "The formation energy is relative to antiferromagnetic bcc Cr, fcc Rh and fcc Pt.", "Our list of phases has no other structure of this formula, so none was compared.", "r²SCAN puts the magnetic metals Cr, Fe and Co too low in energy beside many of their compounds, so one that has been made can seem unstable, most of all where that element is among its competing phases. In our tests, the formation energies of CoSb, Co₂P, Zr₂Co, HfCo₂, FeGe, FeSi and Cr₃Si lay about 0.1 to 0.2 eV per atom above measured ones, but those of Pt's alloys with Cr or Fe (CrPt₃, FePt, FePt₃ and Fe₃Pt) lay about as far below.", "r²SCAN can give a metal moments that are too large, or that the real one lacks, and can choose the wrong order."], "structure": {"cell": {"a": 3.836, "b": 11.507, "c": 7.674}, "sites": [["Cr", "4i", 0, 0.1656, 0], ["Rh", "4k", 0, 0, 0.2437], ["Rh", "8n", 0, 0.3304, 0.2374], ["Pt", "2b", 0.5, 0, 0], ["Pt", "2c", 0.5, 0, 0.5], ["Pt", "4j", 0, 0.1678, 0.5]], "relaxed_in": "r²SCAN", "before_relaxation": {"source": "a calculated one from the Alexandria database", "space_group": "Cmmm", "cell": {"a": 3.865, "b": 11.591, "c": 7.684}, "sites": [["Cr", "4i", 0, 0.1648, 0], ["Rh", "4k", 0, 0, 0.2426], ["Rh", "8n", 0, 0.3295, 0.2321], ["Pt", "2b", 0.5, 0, 0], ["Pt", "2c", 0.5, 0, 0.5], ["Pt", "4j", 0, 0.1683, 0.5]]}}, "values": {"formation_energy_eV_per_atom": -0.139, "energy_above_hull_meV_per_atom": 68, "cohesive_energy_eV_per_atom": 5.33, "band_gap_eV": 0.0, "states_at_fermi_level_per_eV_per_atom": 1.19, "unenhanced_sommerfeld_coefficient_mJ_per_K2_per_mol_of_atoms": 2.81, "density_g_per_cm3": 14.73, "volume_Å3_per_atom": 14.11, "magnetic_order": "antiferromagnetic", "kind_of_order_is_decided_in_this_method": true, "net_moment_μB_per_formula_unit": 0.0, "formation_energy_with_spin_orbit_eV_per_atom": -0.14, "band_gap_with_spin_orbit_eV": 0.0, "states_at_fermi_level_with_spin_orbit_per_eV_per_atom": 1.19, "dimensions_of_bonding": 3, "is_polar": false, "nearest_neighbours_Å": {"Cr–Rh": 2.63, "Rh–Pt": 2.67, "Pt–Pt": 2.69}, "neighbours": {"Cr": "8 Rh (2 at 2.63, 4 at 2.65 and 2 at 2.67 Å), 2 Pt at 2.70 Å and 2 Cr at 2.73 Å [cuboctahedron]", "Rh1": "2 Cr at 2.67 Å, 6 Pt (2 at 2.68, 2 at 2.75 and 2 at 2.76 Å) and 4 Rh at 2.74 Å [cuboctahedron]", "Rh2": "3 Cr (1 at 2.63 and 2 at 2.65 Å), 4 Rh (2 at 2.66 and 2 at 2.74 Å) and 5 Pt at 2.67 to 2.81 Å [cuboctahedron]", "Pt1": "8 Rh (4 at 2.67 and 4 at 2.68 Å) and 4 Cr at 2.70 Å [cuboctahedron]", "Pt2": "4 Pt at 2.72 Å and 8 Rh (4 at 2.75 and 4 at 2.81 Å) [cuboctahedron]", "Pt3": "4 Pt (2 at 2.69 and 2 at 2.72 Å) and 8 Rh (2 at 2.75, 2 at 2.76 and 4 at 2.78 Å) [cuboctahedron]"}, "lowest_mixture_of_other_formulas": [{"formula": "CrPt2", "space_group": "I4/mmm", "share_of_atoms": 0.5, "formation_energy_eV_per_atom": -0.413, "structure_is_from": "our own calculations"}, {"formula": "Rh", "share_of_atoms": 0.5}], "energy_above_that_mixture_meV_per_atom": 68}, "run_times": {"relaxation_and_ground_state": ["The learned potential PET-OMat, first guess at the structure, which DFT may not use (12 atoms): 7 s on 4 vCPUs (AMD EPYC).", "r²SCAN single point, 2 runs (12 atoms, spin-polarised): 65 s (48 k-points) and 2.3 min (216 k-points, light settings) on 4 vCPUs (Intel Xeon).", "r²SCAN relaxation, 4 runs (spin-polarised): from 20 s (12 atoms, 240 k-points, 6 steps) to 65 s (24 atoms, 324 k-points, 4 steps) on 16 vCPUs, summing to 2.8 min.", "r²SCAN single point, 5 runs (12 atoms, light settings): from 23 s (216 k-points) to 70 s (216 k-points, spin-polarised) on 4 vCPUs (Intel Xeon), summing to 4.0 min.", "r²SCAN single point, 14 runs (spin-polarised): from 9 s (12 atoms, 300 k-points, light settings) to 47 s (24 atoms, 150 k-points, light settings) on 16 vCPUs, summing to 5.8 min.", "r²SCAN single point with band energies (24 atoms, 324 k-points, bands at 119 k-points, spin-polarised): 66 s on 16 vCPUs (AMD EPYC).", "r²SCAN single point with density of states (24 atoms, 81 k-points, 648-point k-mesh for the density of states, spin-polarised): 57 s on 16 vCPUs (Intel Xeon).", "r²SCAN+SOC single point with density of states (24 atoms, 81 k-points, 648-point k-mesh for the density of states): 5.0 min on 16 vCPUs (Intel Xeon).", "Together these used 4.7 vCPU-hours."]}}